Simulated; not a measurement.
{"material": "AlN with Dy on 4.17% of the cation sites, stress-free", "series": ["AlN with 2 X on cation sites, in a cell of 48 formula units, stress-free: the element X changes", "AlN with n Dy on cation sites, in a cell of 48 formula units, stress-free: the number n changes"], "method": "Plane-wave PAW DFT in our DFT code, with static nuclei, in a neutral periodic cell of 48 formula units, Al46Dy2N48. Structures were searched with the learned potential PET-MAD, which also proposed the steps, and relaxed on r²SCAN+rVV10's forces at the k-point (¼, ¼, ¼). Values in r²SCAN, PBEsol and LDA are each relaxed again in that functional, on its own lattice, and HSE06's are single points on the r²SCAN+rVV10 structures. Energies, gaps and charges are taken on four k-points that include Γ, after a search for lower electronic states, which also tries spin in the main method, and in the others if the gap is narrow. A gap is between the last filled and the first empty level there, a defect's included. The smooth cutoff is centred at 570 eV, or 510 eV in HSE06. The cell's size and c/a are free, and it keeps its hexagonal or cubic shape. The cations are in one fixed quasi-random arrangement. The 4f shell of Dy is held in the core. Coordinations are Hoppe's effective ones, with their weighted bond lengths. The layered structure is the wurtzite's own cell, relaxed with each column's mean buckling held at zero, so it needn't be a minimum. Rock salt and zinc blende have a quasi-random arrangement of their own. Two cells' levels are lined up by the mean electrostatic potential at their N atoms. There is no vibrational, surface or interface energy.", "known_errors": ["The checks against measurements give mean differences, for r²SCAN+rVV10 unless another method is named. Our marks were set beforehand. A value's is in brackets, and changes between compositions or stresses have to be within 50% of their size, with 80% going the right way.", "The lattice constant a, against AlScN and GaScN films: 0.8% off on 13 values (mark 1%); the changes are 31% off; 9 of 9 go the right way. This met our marks.", "The ratio c/a, against AlScN, AlBN, GaScN and ZnMgO films: 0.9% off on 20 values (mark 1.5%); the changes are 33% off; 12 of 12 go the right way. This met our marks.", "The HSE06 gap, against AlScN, AlBN, AlYN and ZnMgO films: 12% off on 13 values (mark 10%); the changes are 39% off; 7 of 8 go the right way. This missed our marks.", "The dopant's share past which rock salt is lower than wurtzite, against where it first appears in films: 33% off on 4 values (mark 25%). This missed our marks. It's 49% against 35 to 40% in AlScN, 37% against 58% in ZnMgO, and 19% against 30% in AlCrN.", "Other dopants weren't checked, nor the effects of vacancies or strain.", "VASP's r²SCAN+rVV10 differs by 1% on 7 energies (of 339 meV per formula unit on average).", "In undoped crystals, on 33 energies (of 350 meV per formula unit on average), the differences from the RPA are 3% for r²SCAN+rVV10, 5% for r²SCAN, 9% for PBEsol, 6% for LDA and 4% for HSE06.", "A doped cell's stress-free phases are searched twice, the second time harder. So a lower form may remain.", "Another quasi-random arrangement of the dopants changed 36 energies between phases by 5% on average, and 27 meV per formula unit at most."], "energy_over_the_wurtzite_phase_meV_per_formula_unit": {"layered hexagonal (held flat)": {"r²SCAN+rVV10": 226.1, "r²SCAN": 236.0, "PBEsol": 187.9, "LDA": 185.6, "HSE06": 223.6, "methods_agree_on_the_sign": "yes"}, "rock salt": {"r²SCAN+rVV10": 342.4, "r²SCAN": 384.3, "PBEsol": 243.2, "LDA": 232.0, "HSE06": 334.6, "methods_agree_on_the_sign": "yes"}, "zinc blende": {"r²SCAN+rVV10": 54.8, "r²SCAN": 55.1, "PBEsol": 50.9, "LDA": 51.5, "HSE06": 59.3, "methods_agree_on_the_sign": "yes"}}, "lowest_of_these": {"r²SCAN+rVV10": "wurtzite", "r²SCAN": "wurtzite", "PBEsol": "wurtzite", "LDA": "wurtzite", "HSE06": "wurtzite"}, "changes": {"from": "AlN, stress-free", "the layered hexagonal (held flat) phase's energy over the wurtzite phase's, in meV per formula unit": {"r²SCAN+rVV10": 8.7, "r²SCAN": 8.6, "PBEsol": 3.2, "LDA": 4.4, "HSE06": 7.7, "methods_agree_on_the_sign": "yes"}, "the rock salt phase's energy over the wurtzite phase's, in meV per formula unit": {"r²SCAN+rVV10": 41.5, "r²SCAN": 42.1, "PBEsol": 34.5, "LDA": 38.0, "HSE06": 44.2, "methods_agree_on_the_sign": "yes"}, "the zinc blende phase's energy over the wurtzite phase's, in meV per formula unit": {"r²SCAN+rVV10": 6.9, "r²SCAN": 6.8, "PBEsol": 6.4, "LDA": 6.4, "HSE06": 7.0, "methods_agree_on_the_sign": "yes"}, "the wurtzite phase's gap, in eV": {"r²SCAN+rVV10": -0.29, "r²SCAN": -0.28, "PBEsol": -0.24, "LDA": -0.28, "HSE06": -0.26, "methods_agree_on_the_sign": "yes"}, "the wurtzite phase's last filled and first empty levels, in eV": {"HSE06": [0.03, -0.24]}}, "phases": {"wurtzite": {"search": "PET-MAD relaxed 51 starts, of which 51 kept this phase, and r²SCAN+rVV10 refined 2.", "r²SCAN+rVV10": {"a_A": 3.133, "c_A": 5.005, "c_over_a": 1.598, "mean_u": 0.3824, "least_and_most_buckling_of_a_column_A": [0.41, 0.63], "volume_per_cation_site_A3": 21.27, "by_element": {"Al": {"coordination": 4.0, "bond_A": 1.894, "bader_charge_e": 2.5}, "Dy": {"coordination": 4.0, "bond_A": 2.183, "bader_charge_e": 1.87}, "N": {"coordination": 3.9, "bond_A": 1.897, "bader_charge_e": -2.47}}}, "r²SCAN": {"a_A": 3.136, "c_A": 5.012}, "PBEsol": {"a_A": 3.141, "c_A": 5.013}, "LDA": {"a_A": 3.117, "c_A": 4.973}, "gap_eV": {"r²SCAN+rVV10": 4.6, "r²SCAN": 4.62, "PBEsol": 3.87, "LDA": 4.14, "HSE06": 5.37}}, "layered hexagonal (held flat)": {"r²SCAN+rVV10": {"a_A": 3.319, "c_A": 4.194, "c_over_a": 1.264, "mean_u": 0.5, "least_and_most_buckling_of_a_column_A": [0.0, 0.0], "volume_per_cation_site_A3": 20.01, "by_element": {"Al": {"coordination": 4.6, "bond_A": 1.95, "bader_charge_e": 2.52}, "Dy": {"coordination": 4.9, "bond_A": 2.19, "bader_charge_e": 1.85}, "N": {"coordination": 4.5, "bond_A": 1.955, "bader_charge_e": -2.5}}}, "r²SCAN": {"a_A": 3.322, "c_A": 4.201}, "PBEsol": {"a_A": 3.331, "c_A": 4.196}, "LDA": {"a_A": 3.306, "c_A": 4.156}, "gap_eV": {"r²SCAN+rVV10": 3.69, "r²SCAN": 3.71, "PBEsol": 3.04, "LDA": 3.3, "HSE06": 4.41}, "last_filled_and_first_empty_levels'_shifts_from_the_wurtzite_phase_eV": {"HSE06": [1.21, 0.25]}}, "rock salt": {"search": "PET-MAD relaxed 51 starts, of which 51 kept this phase, and r²SCAN+rVV10 refined 2.", "r²SCAN+rVV10": {"a_A": 4.087, "volume_per_cation_site_A3": 17.07, "by_element": {"Al": {"coordination": 5.9, "bond_A": 2.032, "bader_charge_e": 2.54}, "Dy": {"coordination": 6.0, "bond_A": 2.212, "bader_charge_e": 1.88}, "N": {"coordination": 5.9, "bond_A": 2.036, "bader_charge_e": -2.51}}}, "r²SCAN": {"a_A": 4.092}, "PBEsol": {"a_A": 4.096}, "LDA": {"a_A": 4.062}, "gap_eV": {"r²SCAN+rVV10": 4.5, "r²SCAN": 4.53, "PBEsol": 3.84, "LDA": 3.83, "HSE06": 5.2}, "last_filled_and_first_empty_levels'_shifts_from_the_wurtzite_phase_eV": {"HSE06": [0.9, 0.73]}}, "zinc blende": {"search": "PET-MAD relaxed 51 starts, of which 51 kept this phase, and r²SCAN+rVV10 refined 2.", "r²SCAN+rVV10": {"a_A": 4.402, "volume_per_cation_site_A3": 21.33, "by_element": {"Al": {"coordination": 4.0, "bond_A": 1.896, "bader_charge_e": 2.49}, "Dy": {"coordination": 4.0, "bond_A": 2.177, "bader_charge_e": 1.85}, "N": {"coordination": 3.9, "bond_A": 1.899, "bader_charge_e": -2.46}}}, "r²SCAN": {"a_A": 4.408}, "PBEsol": {"a_A": 4.412}, "LDA": {"a_A": 4.377}, "gap_eV": {"r²SCAN+rVV10": 3.67, "r²SCAN": 3.7, "PBEsol": 3.01, "LDA": 3.05, "HSE06": 4.35}, "last_filled_and_first_empty_levels'_shifts_from_the_wurtzite_phase_eV": {"HSE06": [0.0, -1.02]}}}, "r²SCAN+rVV10_structure_of_the_wurtzite_phase": {"cell_A": [[9.398, 0.0, 0.0], [0.0, 10.852, 0.0], [0.0, 0.0, 10.01]], "fractional_positions": {"Al": "0.9994 0.0018 0.0002; 0.1647 0.2522 0.9998; 0.0025 0.1675 0.2503; 0.1654 0.4192 0.2500; 0.9966 0.9985 0.4998; 0.1649 0.2579 0.4998; 0.0009 0.1666 0.7490; 0.1665 0.4177 0.7499; 0.9995 0.4998 0.9998; 0.1663 0.7474 0.0008; 0.0030 0.6674 0.2499; 0.1607 0.9134 0.2443; 0.9969 0.4995 0.5000; 0.1616 0.7454 0.4992; 0.0012 0.6655 0.7506; 0.1649 0.9152 0.7570; 0.3323 0.0011 0.0019; 0.5008 0.2502 0.0002; 0.3306 0.1741 0.2453; 0.4994 0.4111 0.2494; 0.5016 0.2564 0.4993; 0.3325 0.1689 0.7567; 0.4981 0.4157 0.7507; 0.3331 0.4998 0.0000; 0.4946 0.7510 0.9945; 0.3288 0.6678 0.2498; 0.5005 0.9180 0.2432; 0.3338 0.5010 0.4988; 0.5037 0.7461 0.5081; 0.3315 0.6659 0.7496; 0.5012 0.9179 0.7575; 0.6686 0.0013 0.0000; 0.8343 0.2486 0.0000; 0.6667 0.1656 0.2492; 0.8346 0.4096 0.2490; 0.6711 0.9974 0.4986; 0.8334 0.2477 0.4997; 0.6663 0.1666 0.7491; 0.8353 0.4140 0.7511; 0.6672 0.4938 0.9950; 0.8389 0.7534 0.9951; 0.8388 0.9217 0.2496; 0.6696 0.4965 0.5088; 0.8358 0.7509 0.5078; 0.6678 0.6659 0.7513; 0.8339 0.9186 0.7502", "Dy": "0.3339 0.0012 0.4929; 0.6665 0.6668 0.2475", "N": "0.0016 0.0051 0.1887; 0.1636 0.2546 0.1888; 0.0022 0.1663 0.4418; 0.1640 0.4224 0.4403; 0.0016 0.0000 0.6908; 0.1672 0.2510 0.6910; 0.0008 0.1670 0.9390; 0.1663 0.4178 0.9403; 0.9974 0.5005 0.1908; 0.1660 0.7470 0.1893; 0.9956 0.6635 0.4411; 0.1439 0.9038 0.4310; 0.9993 0.4995 0.6904; 0.1662 0.7503 0.6902; 0.0014 0.6649 0.9389; 0.1651 0.9150 0.9470; 0.3299 0.0039 0.1986; 0.5004 0.2470 0.1889; 0.3327 0.1936 0.4315; 0.5036 0.4215 0.4409; 0.3324 0.0005 0.7137; 0.4990 0.2494 0.6905; 0.3322 0.1689 0.9461; 0.4973 0.4155 0.9392; 0.3345 0.4999 0.1917; 0.4761 0.7598 0.1786; 0.3344 0.6682 0.4420; 0.5238 0.9013 0.4298; 0.3333 0.4999 0.6893; 0.4988 0.7514 0.6981; 0.3308 0.6647 0.9379; 0.5014 0.9191 0.9453; 0.6691 0.0002 0.1892; 0.8355 0.2451 0.1909; 0.6649 0.1655 0.4409; 0.8327 0.4136 0.4411; 0.6657 0.9997 0.6900; 0.8336 0.2484 0.6898; 0.6669 0.1673 0.9397; 0.8362 0.4140 0.9396; 0.6673 0.4758 0.1811; 0.8561 0.7632 0.1815; 0.6710 0.6625 0.4686; 0.8342 0.9157 0.4412; 0.6673 0.4966 0.6984; 0.8356 0.7514 0.6974; 0.6674 0.6661 0.9471; 0.8339 0.9199 0.9384"}}, "run_times": ["one phase's search with PET-MAD, and its r²SCAN+rVV10 relaxations in our DFT code, 6 runs (96 atoms): 108 to 173 s each on 8 vCPUs (AMD EPYC, Intel Xeon).", "one route's r²SCAN+rVV10 relaxations and elastic bands in our DFT code, with starts and steps from PET-MAD (96 atoms): 409 s on 8 vCPUs (AMD EPYC).", "r²SCAN+rVV10 single points in our DFT code, with a search for lower electronic states and Bader charges (96 atoms): 534 s on 8 vCPUs (AMD EPYC).", "the phases, bands and saddle relaxed again in r²SCAN, in our DFT code, with steps from PET-MAD (96 atoms): 380 s on 8 vCPUs (AMD EPYC).", "r²SCAN single points in our DFT code, with a search for lower electronic states (96 atoms): 278 s on 8 vCPUs (Intel Xeon).", "the phases, bands and saddle relaxed again in PBEsol, in our DFT code, with steps from PET-MAD (96 atoms): 406 s on 8 vCPUs (Intel Xeon).", "PBEsol single points in our DFT code, with a search for lower electronic states (96 atoms): 180 s on 8 vCPUs (AMD EPYC).", "the phases, bands and saddle relaxed again in LDA, in our DFT code, with steps from PET-MAD (96 atoms): 354 s on 8 vCPUs (AMD EPYC).", "LDA single points in our DFT code, with a search for lower electronic states (96 atoms): 100 s on 8 vCPUs (AMD EPYC 9755).", "HSE06 single points in our DFT code, with a search for lower electronic states (96 atoms): 29 s on one H100."]}